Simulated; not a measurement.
{"formula": "BaSrS2", "space_group": "R-3m", "property": "lattice thermal conductivity", "of": {"temperature_K": 600}, "method": {"name": "the phonons' Boltzmann equation with three-phonon, four-phonon and isotope scattering, and wave-like tunnelling between branches, on forces from r²SCAN+rVV10", "program": "The DFT code, phono3py 4.13 and FourPhonon 1.3, with our own scripts for the force constants", "known_error": "In our test of r²SCAN near 300 K on 44 crystals that are bonded in three dimensions, it lay typically 13% above single crystals' measured values and 50% above polycrystals', and one in ten was off by a factor of 2."}, "notes": ["Ba and Sr are ordered here on sites with like surroundings, over which a real sample may mix them at random. The conductivity is the ordered model's. Scattering by disorder is left out, so the disordered alloy's may be several times lower, above all where it mixes unlike masses.", "The conductivity is a mean over directions, for the perfect lattice as it is at 0 K, whether or not that survives to this temperature.", "The force constants were fitted to the forces in 108 randomly displaced supercells, with Born charges found by perturbation theory with r²SCAN.", "The strongest bonds set the cubic forces' share, which says little of a loosely held atom.", "The carriers' medians are weighted by the heat that each mode carries, and that of the free path needn't be the product of the other two. These medians follow whichever modes still carry the heat, so more scattering can raise them.", "Branches are counted from the lowest at each wavevector.", "The phonons' mesh has 3,249 wavevectors, and a listed mode's share of the heat is that of all its equivalent wavevectors together. The modes nearest Γ also stand for the longer waves that the mesh misses, so their shares, and those of the lowest frequencies, depend on the mesh.", "Tunnelling between branches is in the conductivity, and is left out of the shares of the heat and of the medians.", "Wavevectors q are in the reciprocal axes of the conventional cell.", "The remaining notes are on the crystal's structure and ground state.", "The gap in r²SCAN+rVV10 is typically 20 to 30% too narrow, by our tests."], "values": {"conductivity_W_per_m_K": 2.8, "conductivity_by_axis_W_per_m_K": {"a": 2.8, "b": 2.8, "c": 2.9}, "isotopically_pure_conductivity_W_per_m_K": 2.9, "conductivity_in_100_nm_grains_W_per_m_K": 2.0, "conductivity_by_axis_within_one_100_nm_grain_W_per_m_K": {"a": 2.1, "b": 2.1, "c": 1.9}, "frequency_below_which_heat_is_carried_in_100_nm_grains_cm-1": {"50%": 64, "90%": 133}, "percent_of_heat_by_the_lowest_three_branches_in_100_nm_grains": 73, "lattice_thermal_diffusivity_mm2_per_s": 2.1, "isochoric_heat_capacity_MJ_per_m3_K": 1.37, "heat_carriers": {"median_free_path_nm": 20, "median_speed_km_per_s": 2.2, "median_lifetime_ps": 9.1, "percent_of_heat_capacity_that_carries_half_the_heat": 1.5}, "frequency_below_which_heat_is_carried_cm-1": {"50%": 48, "90%": 123}, "percent_of_heat_by_frequency_cm-1": {"0 to 20": 15, "20 to 40": 28, "40 to 60": 18, "60 to 80": 16, "80 to 100": 7, "100 to 120": 6, "120 to 140": 5, "140 to 160": 1, "over 160": 4}, "percent_of_heat_by_branch": {"1": 38, "2": 21, "3": 21, "4": 4, "5": 6, "6": 5, "7 to 12": 4}, "modes_that_carry_the_most_heat": [{"branch": 3, "at": "q = (0, 0, 1/3)", "equivalent_wavevectors": 2, "frequency_cm-1": 23, "speed_km_per_s": 4.5, "lifetime_ps": 92, "percent_of_heat": 3.0}, {"branch": 1, "at": "q = (1/19, 1/19, 0)", "equivalent_wavevectors": 6, "frequency_cm-1": 19, "speed_km_per_s": 2.3, "lifetime_ps": 180, "percent_of_heat": 3.0}, {"branch": 1, "at": "q = (0, 1/19, 1/3)", "equivalent_wavevectors": 6, "frequency_cm-1": 17, "speed_km_per_s": 2.5, "lifetime_ps": 130, "percent_of_heat": 3.0}, {"branch": 3, "at": "q = (1/19, 0, 0)", "equivalent_wavevectors": 6, "frequency_cm-1": 22, "speed_km_per_s": 4.9, "lifetime_ps": 31, "percent_of_heat": 2.8}, {"branch": 1, "at": "q = (1/19, 0, 1/3)", "equivalent_wavevectors": 6, "frequency_cm-1": 17, "speed_km_per_s": 2.4, "lifetime_ps": 120, "percent_of_heat": 2.6}, {"branch": 2, "at": "q = (1/19, 0, 1/3)", "equivalent_wavevectors": 6, "frequency_cm-1": 17, "speed_km_per_s": 2.6, "lifetime_ps": 92, "percent_of_heat": 2.4}, {"branch": 1, "at": "q = (1/19, 1/19, 2/3)", "equivalent_wavevectors": 12, "frequency_cm-1": 30, "speed_km_per_s": 2.2, "lifetime_ps": 78, "percent_of_heat": 2.1}, {"branch": 3, "at": "q = (0, 1/19, 1/3)", "equivalent_wavevectors": 6, "frequency_cm-1": 32, "speed_km_per_s": 4.5, "lifetime_ps": 20, "percent_of_heat": 1.6}], "heat_capacity_weighted_anharmonic_linewidth_percent_of_frequency": 3.9, "that_linewidth_without_four_phonon_scattering_percent": 2.5, "cubic_forces_at_classical_thermal_displacements_percent_of_harmonic": 26, "four_phonon_percent_of_heat_carrying_phonons_scattering": 13, "tunnelling_percent_of_conductivity": 4}, "structure": {"cell": {"a": 4.382, "c": 21.543}, "sites": [["Ba", "3a", 0, 0, 0], ["Sr", "3b", 0, 0, 0.5], ["S", "6c", 0, 0, 0.2453]], "relaxed_in": "r²SCAN+rVV10", "starting_structure": "a calculated one from the Alexandria database"}, "ground_state": {"method": "r²SCAN+rVV10", "program": "dft", "energy_above_hull_meV_per_atom": 13, "magnetic_order": "none"}, "notes_on_the_results": {"notes": ["The conductivity would be 16% higher without four-phonon scattering, and unchanged in the relaxation-time approximation.", "Our own correction for the longest sound waves, which phono3py's mesh samples poorly, gives 9% of the conductivity.", "The grains' walls are taken to scatter every phonon. The conductivity in grains includes 0.10 W/(m K) of tunnelling, which was calculated again with the walls' scattering added to the modes' widths. The values by axis within one grain include tunnelling.", "Tunnelling isn't calculated again for the mean values without four-phonon scattering and with one isotope of each element, but is held at 0.10 W/(m K).", "By the fitted force constants, the lowest optical mode at Γ is 90 cm⁻¹, moving the atoms mostly perpendicular to c, with 52% of its kinetic energy on Sr and 46% on Ba; and the lowest mode of the waves that double the cell, at q = (0, 0, 3/2), is 59 cm⁻¹, moving the atoms mostly perpendicular to c, with 92% of its kinetic energy on Ba. A mode can be low because its atoms are heavy, so these shares needn't show which atom is held most loosely.", "A separate calculation of its harmonic spectrum, by frozen waves, found no imaginary mode at its own wavevectors."]}, "run_times": {"this_property": ["Drawing of randomly displaced supercells: 1 s on 4 vCPUs (AMD EPYC).", "r²SCAN+rVV10 single point, 80 runs: from 6 s (20 atoms, 16 k-points) to 15 s (32 atoms, 18 k-points) on 16 vCPUs (AMD EPYC), summing to 12 min.", "r²SCAN+rVV10 single point, 32 runs: from 8 s (16 atoms, 2×2×2 k-mesh) to 18 s (24 atoms, 2×2×2 k-mesh) on 4 vCPUs (AMD EPYC), summing to 7.6 min.", "r²SCAN DFPT permittivity and Born charges with their ground state (4 atoms, 108 k-points, further k-points of its own for the field's response): 11 s on 4 vCPUs (Intel Xeon).", "phono3py and FourPhonon, phonon Boltzmann transport with three-phonon scattering and randomly sampled four-phonon processes, after a fit of force constants to given forces (4 atoms, 3,249 three-phonon q-points): 2.2 min on 16 vCPUs (AMD EPYC).", "Together these used 4.4 vCPU-hours."]}}